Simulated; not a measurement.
{"formula": "HgInI", "space_group": "P3m1", "property": "band gap", "method": {"name": "HSE06, without phonons or spin–orbit coupling, but for the values that name the coupling", "program": "dft", "known_error": "In our tests HSE06 closed several narrow gaps, of up to 0.3 eV, and an optical one of 0.75 eV. A zero can also be false where the real crystal has a lower symmetry."}, "notes": ["The calculation keeps the crystal's symmetry, so it could miss a gap that needs orbitals or charges to order, or atoms to pair."], "structure": {"cell": {"a": 4.871, "c": 5.027}, "sites": [["Hg", "1a", 0, 0, 0], ["In", "1b", "1/3", "2/3", 0.2302], ["I", "1c", "2/3", "1/3", 0.5821]], "relaxed_in": "r²SCAN+rVV10", "starting_structure": "a calculated one from the Alexandria database"}, "values": {"band_gap_eV": 0.0, "band_gap_with_spin_orbit_eV": 0.0}, "ground_state": {"method": "r²SCAN+rVV10", "program": "dft", "energy_above_hull_meV_per_atom": 62, "band_gap_eV": 0.0, "band_gap_with_spin_orbit_eV": 0.0, "magnetic_order": "none"}, "notes_on_the_results": {"notes": ["The valence and conduction bands overlap, by at least 0.33 eV.", "When HSE06 is made self-consistent with spin–orbit coupling, any gap is still under 0.05 eV."]}, "run_times": {"this_property": ["HSE06 single point with band energies (3 atoms, 144 k-points, bands at 1 k-point): 8 s on 16 vCPUs (AMD EPYC).", "HSE06+SOC single point (3 atoms, 144 k-points): 37 s on 16 vCPUs (AMD EPYC).", "Together these used 12 vCPU-minutes."]}}